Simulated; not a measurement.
{"formula": "SnP4O11", "space_group": "P-1", "property": "relaxed structure and formation energy", "method": {"name": "r²SCAN", "program": "dft", "known_error": "On oxides and halides in our tests, it missed measured formation enthalpies by 0.07 eV per atom and volumes by 1% on average. Its competing phases and elements may have used any of our builds. Put on one zero, their energies agreed within 0.13 meV per atom in nine of ten, but about one magnetic run in fifty ended in another state."}, "notes": ["The values with spin–orbit coupling rest on a further run, with no atom moved. All the others leave it out.", "The hull is built from a list of measured and predicted phases of these elements, in the same method. Most of those were relaxed by a learned potential and then loosely by DFT, which in a few left the potential's cell as it was.", "A label such as Sn1 counts that element's sites, in the structure's order.", "The formation energy is relative to grey Sn, black P (measured enthalpies usually start from red P or else from white P, which lies higher) and O₂ molecules.", "The gap in r²SCAN is typically 20 to 30% too narrow, by our tests."], "caution": "Some of these results are doubtful; see the notes after them.", "structure": {"cell": {"a": 9.881, "b": 9.846, "c": 10.289, "alpha": 72.36, "beta": 72.14, "gamma": 87.72}, "sites": [["Sn", "2i", 0.2293, 0.2916, 0.5113], ["Sn", "2i", 0.2716, 0.7274, 1.0341], ["P", "2i", 0.0249, 0.4182, 0.2771], ["P", "2i", 0.0529, 0.2557, 0.0747], ["P", "2i", 0.0741, 0.9566, 0.2468], ["P", "2i", 0.2744, 0.674, 0.5462], ["P", "2i", 0.2846, 0.9725, 0.3986], ["P", "2i", 0.3547, 0.2719, 0.9267], ["P", "2i", 0.4403, 0.5637, 0.7485], ["P", "2i", 0.424, 0.0576, 0.7679], ["O", "2i", 0.0781, 0.7562, 0.9604], ["O", "2i", 0.0735, 0.1044, 0.6835], ["O", "2i", 0.0776, 0.3045, 0.3798], ["O", "2i", 0.0708, 0.1296, 0.2009], ["O", "2i", 0.1448, 0.6154, 0.6852], ["O", "2i", 0.0715, 0.3892, 0.1206], ["O", "2i", 0.0552, 0.5712, 0.2475], ["O", "2i", 0.1428, 0.9408, 0.3743], ["O", "2i", 0.2953, 0.1072, 0.4282], ["O", "2i", 0.1741, 0.9187, 0.125], ["O", "2i", 0.2691, 0.6495, 0.4155], ["O", "2i", 0.1874, 0.2677, 0.9395], ["O", "2i", 0.288, 0.8412, 0.5322], ["O", "2i", 0.3272, 0.6045, 0.8603], ["O", "2i", 0.3523, -0.0872, 0.8361], ["O", "2i", 0.4033, 0.6118, 0.5977], ["O", "2i", 0.3987, 0.1579, 0.6402], ["O", "2i", 0.4042, 0.9585, 0.2646], ["O", "2i", 0.407, 0.3972, 0.2888], ["O", "2i", 0.4053, 0.1303, 0.8932], ["O", "2i", 0.4199, 0.391, 0.7805], ["O", "2i", 0.3826, 0.2839, 0.0535]], "relaxed_in": "r²SCAN", "before_relaxation": {"source": "a calculated one from the Materials Project", "space_group": "P-1", "cell": {"a": 9.903, "b": 9.959, "c": 11.451, "alpha": 68.81, "beta": 70.35, "gamma": 87.99}, "sites": [["Sn", "2i", 0.2295, 0.2685, 0.4989], ["Sn", "2i", 0.2578, 0.7787, 0.9799], ["P", "2i", 0.0669, 0.4259, 0.2516], ["P", "2i", 0.0981, 0.2291, 0.0932], ["P", "2i", 0.1125, 0.9212, 0.2381], ["P", "2i", 0.2415, 0.587, 0.6099], ["P", "2i", 0.2619, 0.9077, 0.437], ["P", "2i", 0.4169, 0.2497, 0.9276], ["P", "2i", 0.422, 0.5738, 0.7747], ["P", "2i", 0.4293, 0.1245, 0.7134], ["O", "2i", 0.0218, 0.7725, 0.9553], ["O", "2i", 0.0302, 0.1601, 0.715], ["O", "2i", 0.0596, 0.3069, 0.3795], ["O", "2i", 0.0955, 0.0935, 0.2204], ["O", "2i", 0.1008, 0.5434, 0.7402], ["O", "2i", 0.1167, 0.3625, 0.1301], ["O", "2i", 0.1558, 0.5657, 0.1988], ["O", "2i", 0.17, 0.8667, 0.3647], ["O", "2i", 0.2101, 0.0218, 0.4901], ["O", "2i", 0.2312, 0.9236, 0.1149], ["O", "2i", 0.2406, 0.5285, 0.509], ["O", "2i", 0.2448, 0.2406, 0.9728], ["O", "2i", 0.2623, 0.7609, 0.5556], ["O", "2i", 0.2933, 0.6062, 0.8705], ["O", "2i", 0.3115, 0.004, 0.7883], ["O", "2i", 0.367, 0.5376, 0.6669], ["O", "2i", 0.4214, 0.2521, 0.5978], ["O", "2i", 0.4215, 0.9483, 0.3353], ["O", "2i", 0.4428, 0.3266, 0.2968], ["O", "2i", 0.4665, 0.1805, 0.8187], ["O", "2i", 0.4699, 0.4158, 0.8482], ["O", "2i", 0.4739, 0.1864, 0.0369]]}}, "values": {"formation_energy_eV_per_atom": -2.114, "energy_above_hull_meV_per_atom": 26, "cohesive_energy_eV_per_atom": 5.12, "band_gap_eV": 4.76, "gap_is_direct": false, "least_direct_gap_eV": 4.83, "density_g_per_cm3": 3.07, "volume_Å3_per_atom": 14.16, "magnetic_order": "none", "formation_energy_with_spin_orbit_eV_per_atom": -2.112, "band_gap_with_spin_orbit_eV": 4.73, "least_direct_gap_with_spin_orbit_eV": 4.81, "dimensions_of_bonding": 3, "is_polar": false, "nearest_neighbours_Å": {"P–O": 1.45, "Sn–O": 2.23}, "neighbours": {"Sn1": "5 O at 2.23 to 2.53 Å", "Sn2": "5 O at 2.23 to 2.66 Å", "P1, P2, P3, P4, P5, P6, P7 and P8": "4 O at 1.45 to 1.64 Å", "O1, O2, O3, O9, O10, O14, O15 and O19": "1 P at 1.46 to 1.49 Å and 1 Sn at 2.23 to 2.39 Å (P–O–Sn 132 to 169°)", "O4, O5, O6, O8, O12, O13, O16, O18, O20 and O21": "2 P at 1.55 to 1.64 Å (127 to 141° apart)", "O7 and O17": "1 P at 1.47 Å and 1 Sn at 2.53 to 2.66 Å (P–O–Sn 125 to 150°)", "O11 and O22": "1 P at 1.45 Å"}, "lowest_mixture_of_other_formulas": [{"formula": "SnP2O7", "space_group": "P-1", "share_of_atoms": 0.625, "formation_energy_eV_per_atom": -2.238, "structure_is_from": "the Materials Project"}, {"formula": "P2O5", "space_group": "Pnma", "share_of_atoms": 0.35, "formation_energy_eV_per_atom": -2.118, "structure_is_from": "the Materials Project"}, {"formula": "P", "share_of_atoms": 0.025}], "energy_above_that_mixture_meV_per_atom": 26}, "notes_on_the_results": {"notes": ["DFT reaches this structure both by itself and after a learned potential has taken the relaxation's first steps. No distortion of lower symmetry was looked for, except any that an order of spins or orbitals brings, so the crystal may be unstable against one.", "The crystal's relaxation moved far from the starting structure.", "Through its 5 O, each Sn shares corners with 5 P. Through its 4 O, each P shares corners with 0 to 2 Sn and 2 to 3 P (P–O–P 127 to 141°).", "Another structure of this formula, one from the Materials Project in space group Cmce, lies 1 meV per atom below the crystal, which counts as a tie, and its volume is about 10% larger.", "No moments survive from a start with parallel spins.", "The band gap is indirect, from the zone-boundary point k = (0.5, 0, 0) to the zone-boundary point k = (0.5, 0.5, 0.5). The least direct gap lies at the zone-boundary point k = (0.5, 0.5, 0.5). Here k is in the reciprocal axes of the conventional cell."]}, "run_times": {"relaxation_and_ground_state": ["The learned potential PET-MAD, first guess at the structure, which DFT may not use (64 atoms): 95 s on 4 vCPUs (AMD EPYC).", "r²SCAN single point, 4 runs (64 atoms): from 7 s (8 k-points) to 53 s (48 k-points) on 16 vCPUs, summing to 94 s.", "r²SCAN relaxation, 3 runs (64 atoms): from 16 s (8 k-points, 2 steps) to 73 s (8 k-points, 13 steps) on 16 vCPUs, summing to 1.9 min.", "r²SCAN single point with band energies, 2 runs (64 atoms, 18 k-points): 61 s (bands at 47 k-points) and 79 s (bands at 84 k-points) on 16 vCPUs (Intel Xeon).", "r²SCAN+SOC single point with band energies (64 atoms, 8 k-points, bands at 12 k-points): 36 s on 16 vCPUs (AMD EPYC).", "Together these used 1.8 vCPU-hours."]}}